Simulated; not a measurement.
{"formula": "NaMg4(AsO4)3", "space_group": "I-42d", "property": "large polarons", "method": {"name": "r²SCAN, by Fröhlich's model and Feynman's solution of it, from the band masses, the Born charges and the vibrations at Γ", "program": "dft", "known_error": "In our tests on six simple semiconductors and halides, the electrons' coupling lay within 20% of the value that follows from measurements in five (listed by Devreese, arXiv:cond-mat/0004497) and was half of it in CuCl (whose measured phonon we took from memory), and holes, edges of d or f bands and compounds of Pb, Bi or Po weren't tested."}, "notes": ["Spin–orbit coupling is left out. Where an edge is made of the levels of As, other than s levels, it can change that carrier's mass severalfold, and the other values change with the mass.", "Masses are in electron masses, at the polar phonons' energy from each band edge, and α is the Fröhlich coupling. The model leaves out short-range forces, which can trap a carrier whatever its α.", "Here k is in the reciprocal vectors of the cell that is given.", "The remaining notes are on the crystal's structure and ground state.", "The gap in r²SCAN is typically 20 to 30% too narrow, by our tests."], "structure": {"cell": {"a": 6.81, "c": 19.163}, "sites": [["Na", "4a", 0, 0, 0], ["Mg", "8c", 0, 0, 0.2708], ["Mg", "8d", 0.2572, 0.25, 0.125], ["As", "4b", 0, 0, 0.5], ["As", "8d", 0.845, 0.25, 0.125], ["O", "16e", 0.0077, 0.2034, 0.1906], ["O", "16e", 0.0461, 0.224, 0.3491], ["O", "16e", 0.0579, 0.2068, 0.5441]], "relaxed_in": "r²SCAN", "starting_structure": "a measured one from the Crystallography Open Database"}, "values": {"electron_frohlich_coupling": 1.98, "electron_polaron_binding_meV": 143, "electron_polaron_mass_m_e": 0.63, "hole_frohlich_coupling": null, "hole_polaron_binding_meV": null, "hole_polaron_mass_m_e": null, "mean_longitudinal_polar_phonon_meV": 70}, "ground_state": {"method": "r²SCAN", "program": "dft", "energy_above_hull_meV_per_atom": 0, "magnetic_order": "none"}, "notes_on_the_results": {"notes": ["ε∞ is 2.92 and ε₀ is 7.55, and 1/ε∞ − 1/ε₀, as a mean over directions, is 0.211. The longitudinal polar modes that screen most lie between 46 and 113 meV.", "Electrons, at Γ: the conductivity mass is 0.43, and α uses ⟨√m⟩² = 0.43. Summed over the polar modes, α is 1.98, and with a mean phonon of 70 meV the length √(ħ/2mω) is 11.2 Å. The polaron is bound by 143 meV, and its mass is 0.63.", "Holes, at a point near k = (0.47, 0.43, 0.5): their bands are flat in some direction, so they have no mass, and the model doesn't apply."]}, "run_times": {"this_property": ["r²SCAN DFPT Γ-point phonons, permittivity and Born charges with their ground state (40 atoms, 32 k-points, further k-points of its own for the field's response): 2.9 min on 16 vCPUs (Intel Xeon).", "r²SCAN single point with band energies, 2 runs (40 atoms, 32 k-points): 44 s (bands at 49 k-points) and 2.9 min (bands at 393 k-points) on 16 vCPUs (Intel Xeon).", "r²SCAN single point with band energies (40 atoms, 32 k-points, bands at 1 k-point): 24 s on 4 vCPUs (Intel Xeon).", "Together these used 1.8 vCPU-hours."]}}